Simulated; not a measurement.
{"formula": "K4CePu3O12", "space_group": "C2/m", "property": "orbital make-up of the electronic states", "method": {"name": "r²SCAN+U (U = 1 eV on Ce and 1 eV on Pu), with Löwdin's projections of the states", "program": "dft", "known_error": "We haven't tested it with a U on an f shell, and without a U another choice of orbitals often changes a share by 10 to 60% of itself, and typically moves a centre by 0.1 eV, or by 0.3 for an early metal's d and 0.7 for a metal's p."}, "notes": ["The DFT code projects the states on free atoms' orbitals, made orthogonal by Löwdin's method, and our own script averages over energy, so counts and shares are approximate.", "A shell's centre is the mean energy of the middle 80% of its filled states, over all its element's atoms, and its marks are the means around their 10% and 90% points. Its count includes its share of the bonds, so a formally empty shell has one too.", "What a shell has below the lowest energy that is counted, as in the 2s bands of N, O and F, is left out, so its count can be short.", "Energies are from the valence-band top, and states are counted down to −12 eV, or −17 for K 3p. A shell may have gaps between its marks, so its centre is a mean and needn't be a level. Weight in a distant band can pull a mark far out, and the centre too.", "The U lowers the filled states of the shell that it acts on and raises the empty ones, so these figures depend on its size.", "In reality the 5f states of Pu are much changed by spin–orbit coupling and by correlation, which are left out, so their figures are only a rough guide.", "The shares of the highest filled and the lowest empty state are means over any states that are degenerate with them. Those within 0.3 eV can differ, since a flatter band nearby can outweigh that state.", "The rest of the states lies in shells that aren't named, such as most elements' outer s, or in no orbital, as between the atoms. Most metals' empty p shells aren't projected on, so their neighbours' counts and shares take in part of that weight.", "The d shells of Ce and Pu are wide enough to take in part of the neighbours' states, so their weight in the filled states can be too high.", "These states are calculated without spin–orbit coupling, which would split Ce 4f.", "The remaining notes are on the crystal's structure and ground state.", "In our tests on UO₂, CeO₂ and CeF₃, the gap in r²SCAN+U was about 1 to 3 eV too narrow (against the measured gaps in Chen and Kaltsoyannis, J. Phys. Chem. C 126, 11426, 2022; Lukens et al., Chemical Science, 2023; and Itoh et al., Journal of Luminescence, 2009).", "With spin–orbit coupling a gap in r²SCAN+U is usually too narrow, so it needn't be nearer the real one than the gap without.", "r²SCAN+U can choose the wrong magnetic order, or give one to a crystal that really has none.", "With a U, an order of the f orbitals can distort a crystal far more than it really does."], "caution": "The crystal's structure or ground state is in some doubt; see the notes after the results.", "structure": {"cell": {"a": 8.566, "b": 12.105, "c": 7.411, "beta": 125.16}, "sites": [["K", "2a", 0, 0, 0], ["K", "2b", 0, 0.5, 0], ["K", "4f", 0.25, 0.25, 0.5], ["Ce", "2c", 0, 0, 0.5], ["Pu", "2d", 0, 0.5, 0.5], ["Pu", "4e", 0.25, 0.25, 0], ["O", "4g", 0, 0.2474, 0], ["O", "4i", 0.266, 0, 0.4916], ["O", "8j", 0.1211, 0.377, 0.7469], ["O", "8j", 0.1307, 0.1279, 0.7555]], "relaxed_in": "r²SCAN+U (U = 1 eV on Ce and 1 eV on Pu)", "starting_structure": "a calculated one from the Alexandria database"}, "values": {"filled_shells": {"K 3p": {"electrons_per_atom": 6.0, "centre_eV": -12.3, "lower_mark_eV": -12.4, "upper_mark_eV": -12.2}, "Ce 5d": {"electrons_per_atom": 1.4, "centre_eV": -3.18, "lower_mark_eV": -4.3, "upper_mark_eV": -1.5}, "Ce 4f": {"electrons_per_atom": 0.9, "centre_eV": -1.86, "lower_mark_eV": -3.1, "upper_mark_eV": -0.7}, "Pu 6d": {"electrons_per_atom": 1.6, "centre_eV": -3.29, "lower_mark_eV": -4.1, "upper_mark_eV": -2.1}, "Pu 5f": {"electrons_per_atom": 4.6, "centre_eV": -1.96, "lower_mark_eV": -3.2, "upper_mark_eV": -0.4}, "O 2p": {"electrons_per_atom": 4.7, "centre_eV": -2.35, "lower_mark_eV": -3.8, "upper_mark_eV": -0.9}}, "shares_within_0.3_eV_of_the_valence_band_top_percent": {"O 2p": 51, "Pu 5f": 45, "Pu 6d": 1, "Ce 4f": 1, "the rest": 3}, "shares_within_0.3_eV_of_the_conduction_band_bottom_percent": {"Pu 5f": 76, "O 2p": 16, "Ce 4f": 4, "Pu 6d": 1, "Ce 5d": 1, "the rest": 3}, "shares_of_the_highest_filled_state_percent": {"O 2p": 57, "Pu 5f": 40, "Pu 6d": 1, "the rest": 2}, "shares_of_the_lowest_empty_state_percent": {"Pu 5f": 76, "O 2p": 14, "Ce 4f": 7, "the rest": 3}}, "ground_state": {"method": "r²SCAN+U", "program": "dft", "energy_above_hull_meV_per_atom": 47, "magnetic_order": "antiferromagnetic"}, "notes_on_the_results": {"notes": ["The highest energy at which K 3p holds most of the states is −12.19 eV, and the next band begins 7.25 eV above that.", "The remaining notes are on the crystal's structure and ground state.", "The crystal's relaxation began in space group Im-3m with 20 atoms in the primitive cell, and didn't keep that symmetry.", "The ground state's moments on plutonium are the spins alone, without the orbital moments that spin–orbit coupling brings. The real moments on plutonium, and their order, may be quite different, or they may vanish.", "The electrons with a U may settle in several states, and this is the lowest that a search found in this cell.", "The ground state's band edges weren't searched for again with spin–orbit coupling, so its gap with that may be too wide."]}, "run_times": {"this_property": ["r²SCAN+U single point with density of states (40 atoms, 3×3×3 k-mesh, 7×7×7 k-mesh for the density of states, spin-polarised): 4.3 min on 16 vCPUs (Intel Xeon)."]}}